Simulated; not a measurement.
{"film": "amorphous SiO₂ with one OH group to six Si", "guest": "Ag", "method": "Plane-wave PAW DFT in our DFT code, at Γ, in fixed periodic cells with one added atom of the guest. Many starts were proposed by a learned potential, and r²SCAN found every structure here, with a cutoff of 330 eV, coarse grids and a held total spin. Energies are single points at those structures, with a free spin and the program's search for lower electronic states, in r²SCAN, r²SCAN+rVV10 and PBEsol at 570 eV, and in HSE06 and DD-PBE0 at 510 eV. (The cutoffs are smooth, and the program's warnings quote their upper ends, 10% higher.) Another method may prefer another site, spin or path than r²SCAN's. DD-PBE0 is PBE0 with 1/ε∞ of exact exchange, here 0.47. A full shell with a wide gap was tested for a magnetic state only in r²SCAN. There is no spin–orbit coupling, and no thermal or zero-point term. A cell's highest filled and lowest empty Kohn–Sham levels are given where they lie at the guest, shifted for its images, which can put them outside the gap.", "cells": "The film is modelled by 5 periodic cells, with no surface, which were chosen from 12 for a low energy and a wide gap. Each was built from chosen groups, with no dangling bond, by Wooten, Winer and Weaire's bond switching on our own rough springs, at a chosen 2.15 g/cm³, so its chemistry is assumed, and a deposited film has more defects. The learned potential PET-MAD-S 1.6 then relaxed each, with or without a brief anneal, and kept whichever of 60 or more local disturbances lowered it, and r²SCAN+rVV10 relaxed it to zero stress. This record uses 3 of them.", "check_against_measurements": "We found no measured energy of solution or charge level to check these against. Ten ions' bonds in silica, two silicate glasses and As₂Se₃ were a mean of 3.7% from those in X-ray absorption, and mostly too long, which missed our mark of 3%. The measured ions have compensating charges nearby, which these lack, and six are in a glass of another composition.", "known_errors": "Cells scatter by a median 0.14 eV, and in 10 trials another seed's first search moved the stablest energy by a mean of 0.15 eV (each about 6% of a typical one), and at worst by 0.65 eV. In cells four times as large, 9 energies at charge +1 moved by a mean of 0.02 eV (about 1%), 16 at +2 by 0.10 eV (2%), and 10 at higher charges by 0.25 eV (5%), and at worst by 0.53 eV. About a tenth of charged sites have a potential that is centred away from the guest, and can be further off. VASP's r²SCAN, at the same structures, differed from 21 energies of solution by a mean of 0.04 eV (1.5%). A search twice as hard found a site over 0.1 eV lower for 16 of 81 charges, and ended that much higher for 3. Real films have rarer and deeper sites, and other defects, than a few small cells do, and their density may differ.", "film_alone": {"atoms_in_a_cell": {"Si": 36, "O": 75, "H": 6}, "density_g_per_cm3": 2.2, "r²SCAN_permittivity_at_Γ_as_a_median_of_three_cells": {"static": 3.94, "optical": 2.13}, "gap_at_Γ_eV": {"r²SCAN": 6.36, "r²SCAN+rVV10": 6.23, "PBEsol": 5.64, "HSE06": 7.5, "DD-PBE0": 10.59}}, "definitions": "An energy of solution is that of moving one atom from its own crystal (fcc Ag, relaxed in each semilocal method on a dense mesh), or from the vacuum, to the lowest site found in a cell. Any electrons go to or from the middle of that method's gap. A real contact sets another Fermi level, and each eV higher adds the charge × 1 eV, so a negative energy needn't mean that the metal dissolves. A charge is the whole cell's, and needn't be the guest's oxidation state. Its images are corrected by Kumagai and Oba's scheme. Charges from −1 to +2 were tried. A learned potential relaxed over 100 starts in a cell, in its voids and its bonds, and at each charge r²SCAN relaxed the lowest few and some others. The guest replaces no atom, so a slow reaction with the film could end lower. A charge has values only if r²SCAN leaves no loose electron, hole or spin in the film in at least half of the cells, though the film's own bonds may take up or give a pair of electrons. A level under 0 or over the gap lies in a band. Two of the film's atoms count as bonded up to 0.33 Å over their covalent radii's sum, unless both are Si, Ge, B or P and they share two or more N, O or C neighbours. A bond is listed as broken or made only if their distance also changes by over 0.5 Å, and a metal's contacts with metals, Si or Ge aren't listed.", "stablest_charge_at_mid-gap": {"r²SCAN": "+1", "r²SCAN+rVV10": "+1", "PBEsol": "+1", "HSE06": "+1", "DD-PBE0": "+1"}, "its_mean_energy_of_solution_eV": {"from_its_crystal": {"r²SCAN": 1.29, "r²SCAN+rVV10": 1.2, "PBEsol": 1.65}, "from_the_free_atom": {"r²SCAN": -1.59, "r²SCAN+rVV10": -1.97, "PBEsol": -1.44, "HSE06": -1.42, "DD-PBE0": -1.96}}, "references'_moments_μB": {"the_free_atom": 1.0}, "mean_charge_levels_over_the_valence_edge_eV": {"r²SCAN": {"+2/+1": -0.83, "+1/−1": 4.24}, "r²SCAN+rVV10": {"+2/+1": -0.82, "+1/−1": 4.24}, "PBEsol": {"+2/+1": -0.81, "+1/−1": 3.8}, "HSE06": {"+2/+1": -0.42, "+1/−1": 5.23}, "DD-PBE0": {"+2/+1": 1.2, "+1/−1": 7.31}}, "methods_agree_on": {"the_stablest_charge": true, "the_sign_from_its_crystal": true, "the_sign_from_the_free_atom": true}, "by_charge": {"−1": {"mean_from_its_crystal_eV": {"r²SCAN": 3.41, "r²SCAN+rVV10": 3.44, "PBEsol": 3.61}, "mean_from_the_free_atom_eV": {"r²SCAN": 0.54, "r²SCAN+rVV10": 0.27, "PBEsol": 0.53, "HSE06": 1.53, "DD-PBE0": 2.07}, "r²SCAN_lowest_sites": {"cell 1": {"from_its_crystal_eV": 3.59, "charge_correction_in_that_eV": 0.43, "film's_bonds_changed": {"broken": {"O–H": 1}}, "neighbours_Å": "H 1.62, O 2.15", "guest's_Bader_charge_e": 0.26, "cell's_moment_μB": 0, "highest_filled_level": {"over_the_film's_valence_edge_eV": 4.46, "share_on_the_guest": 0.52}, "atoms_within_3.6_Å_of_the_guest_xyz": "H 0.78 0.88 1.11; O -1.03 -1.25 -1.42; O 0.47 1.88 -2.25; Si -1.27 -2.69 -0.86; O 2.34 -2.05 -0.03; O -2.83 1.16 -0.61; O -2.70 0.29 1.85; O -0.12 3.46 -0.17; O -2.05 -2.75 0.59; O -0.73 -0.79 3.34; O 0.12 -3.53 -0.57"}, "cell 2": {"from_its_crystal_eV": 3.29, "charge_correction_in_that_eV": 0.41, "film's_bonds_changed": {"broken": {"O–H": 1}}, "neighbours_Å": "H 1.63, O 2.12", "guest's_Bader_charge_e": 0.33, "cell's_moment_μB": 0, "highest_filled_level": {"over_the_film's_valence_edge_eV": 3.99, "share_on_the_guest": 0.59}, "atoms_within_3.6_Å_of_the_guest_xyz": "H -0.63 -1.32 0.74; O 0.85 1.72 -0.89; H 0.20 -2.66 0.33; O 0.79 -0.77 -2.80; O -0.40 1.59 2.64; O 1.95 0.45 2.71; Si 0.86 2.39 -2.30; O 0.62 -3.48 -0.03"}, "cell 3": {"from_its_crystal_eV": 3.34, "charge_correction_in_that_eV": 0.43, "film's_bonds_changed": {"broken": {"O–H": 1}}, "neighbours_Å": "H 1.61, O 2.09", "guest's_Bader_charge_e": 0.28, "cell's_moment_μB": 0, "highest_filled_level": {"over_the_film's_valence_edge_eV": 3.8, "share_on_the_guest": 0.52}, "atoms_within_3.6_Å_of_the_guest_xyz": "H -1.13 -0.60 -0.98; O 1.40 0.87 1.29; H 0.55 2.32 1.02; H -2.22 1.00 -1.30; O -2.82 0.08 1.12; O 1.21 -0.63 -2.72; O -1.28 -1.80 2.24; Si 2.79 0.26 1.65; O 0.37 3.22 0.64; Si -2.64 -1.49 1.40; O 2.93 -1.35 1.38; O 0.98 1.99 -2.73; Si 0.51 0.63 -3.43; O -3.04 1.51 -1.10; O 1.95 -2.69 -1.39"}}}, "0": {"mean_from_its_crystal_eV": {"r²SCAN": 2.58, "r²SCAN+rVV10": 2.58, "PBEsol": 2.89}, "mean_from_the_free_atom_eV": {"r²SCAN": -0.29, "r²SCAN+rVV10": -0.59, "PBEsol": -0.2, "HSE06": 0.09, "DD-PBE0": 0.15}, "r²SCAN_lowest_sites": {"cell 1": {"from_its_crystal_eV": 2.63, "film's_bonds_changed": "none", "neighbours_Å": "none (the nearest is O at 3.21)", "guest's_Bader_charge_e": 0.11, "cell's_moment_μB": 1.0, "guest's_Hirshfeld_moment_μB": 0.72, "highest_filled_level": {"over_the_film's_valence_edge_eV": 3.94, "share_on_the_guest": 0.72}, "lowest_empty_level": {"over_the_film's_valence_edge_eV": 4.98, "share_on_the_guest": 0.65}, "atoms_within_3.6_Å_of_the_guest_xyz": "O 0.63 -1.96 2.46; O -1.75 2.49 1.07; O -2.03 -1.29 -2.27; O 1.18 1.08 -3.17; O 2.90 -0.57 2.03; O 2.54 -1.02 -2.32"}, "cell 2": {"from_its_crystal_eV": 2.58, "film's_bonds_changed": "none", "neighbours_Å": "none (the nearest is O at 3.25)", "guest's_Bader_charge_e": 0.1, "cell's_moment_μB": 1.0, "guest's_Hirshfeld_moment_μB": 0.71, "highest_filled_level": {"over_the_film's_valence_edge_eV": 3.77, "share_on_the_guest": 0.71}, "lowest_empty_level": {"over_the_film's_valence_edge_eV": 4.82, "share_on_the_guest": 0.65}, "atoms_within_3.6_Å_of_the_guest_xyz": "O 2.26 -0.61 2.25; O -2.34 -1.73 1.57; O 3.18 -0.98 -0.14; O 0.59 -3.23 -1.06; O 0.72 0.26 -3.49"}, "cell 3": {"from_its_crystal_eV": 2.54, "film's_bonds_changed": "none", "neighbours_Å": "O 2.68", "guest's_Bader_charge_e": 0.14, "cell's_moment_μB": 1.0, "guest's_Hirshfeld_moment_μB": 0.61, "highest_filled_level": {"over_the_film's_valence_edge_eV": 3.93, "share_on_the_guest": 0.56}, "lowest_empty_level": {"over_the_film's_valence_edge_eV": 4.94, "share_on_the_guest": 0.51}, "atoms_within_3.6_Å_of_the_guest_xyz": "H 1.50 -0.72 1.88; O -1.23 -2.29 0.63; H -0.50 -2.74 0.18; O -2.82 1.04 0.01; O 0.38 3.01 0.24; O -0.88 -1.81 -2.65; O -2.32 0.33 -2.40; O 2.28 -0.81 2.48; O -0.84 -1.41 3.12; O -1.56 2.56 1.86; O 2.85 -2.04 -0.83"}}}, "+1": {"mean_from_its_crystal_eV": {"r²SCAN": 1.29, "r²SCAN+rVV10": 1.2, "PBEsol": 1.65}, "mean_from_the_free_atom_eV": {"r²SCAN": -1.59, "r²SCAN+rVV10": -1.97, "PBEsol": -1.44, "HSE06": -1.42, "DD-PBE0": -1.96}, "r²SCAN_lowest_sites": {"cell 1": {"from_its_crystal_eV": 1.36, "charge_correction_in_that_eV": 0.37, "film's_bonds_changed": "none", "neighbours_Å": "O 2.37, O 2.42", "guest's_Bader_charge_e": 0.76, "cell's_moment_μB": 0, "highest_filled_level": {"over_the_film's_valence_edge_eV": -0.26, "share_on_the_guest": 0.7}, "atoms_within_3.6_Å_of_the_guest_xyz": "O -0.76 2.05 -0.92; O -0.33 -1.64 -1.76; H -0.98 2.54 -0.09; O 2.08 1.70 0.53; O 1.09 0.52 2.49; O 2.45 -1.26 -0.37; O -2.14 -1.12 1.43; O 2.08 0.69 -1.90; H 0.08 -1.51 -2.63; O -2.67 0.50 -1.68; Si -0.38 -3.12 -1.07; O 0.81 -3.28 0.01; Si 2.63 1.91 -0.96; Si -2.03 1.97 -1.95; Si 1.97 1.84 2.13; Si 2.81 -0.77 -1.87"}, "cell 2": {"from_its_crystal_eV": 1.27, "charge_correction_in_that_eV": 0.37, "film's_bonds_changed": "none", "neighbours_Å": "O 2.33, O 2.38, O 2.47", "guest's_Bader_charge_e": 0.75, "cell's_moment_μB": 0, "highest_filled_level": {"over_the_film's_valence_edge_eV": -0.09, "share_on_the_guest": 0.71}, "atoms_within_3.6_Å_of_the_guest_xyz": "O 1.79 -1.19 -0.89; O -1.66 -0.71 1.54; O -0.10 2.27 0.96; O -0.14 1.85 -2.05; O -2.68 0.02 -0.66; O 1.96 2.04 -0.64; O 0.09 -1.09 -2.72; H 2.66 -1.30 -0.47; Si 1.67 -0.91 -2.51; Si -3.06 -0.78 0.69; Si 1.49 1.95 -2.18; Si 1.37 2.92 0.59; O 0.20 -1.93 2.81; H -0.70 1.82 -2.83; Si -1.27 -1.31 3.01; O 2.09 0.61 -2.86"}, "cell 3": {"from_its_crystal_eV": 1.22, "charge_correction_in_that_eV": 0.4, "film's_bonds_changed": "none", "neighbours_Å": "O 2.34, O 2.35, O 2.47, O 2.55", "guest's_Bader_charge_e": 0.75, "cell's_moment_μB": 0, "highest_filled_level": {"over_the_film's_valence_edge_eV": -0.18, "share_on_the_guest": 0.74}, "lowest_empty_level": {"over_the_film's_valence_edge_eV": 4.76, "share_on_the_guest": 0.34}, "atoms_within_3.6_Å_of_the_guest_xyz": "O -0.36 2.25 -0.53; O 1.12 -1.80 -1.01; O -1.40 -0.88 1.84; O 2.02 0.40 1.50; H 1.16 -2.64 -0.53; O -1.90 -2.51 -0.28; H 2.04 1.02 2.24; Si -1.66 -2.43 1.31; O 2.24 0.08 -2.34; Si 2.61 -1.25 -1.48; Si -1.34 2.42 -1.85; O -2.62 1.48 -1.57; Si 0.49 3.39 0.32; Si 3.08 -0.85 1.42; Si -0.86 -0.65 3.40; O -0.25 -3.17 1.64; O 0.56 2.99 1.88"}}}, "+2": {"mean_from_its_crystal_eV": {"r²SCAN": 5.3, "r²SCAN+rVV10": 5.14, "PBEsol": 5.27}, "mean_from_the_free_atom_eV": {"r²SCAN": 2.42, "r²SCAN+rVV10": 1.97, "PBEsol": 2.18, "HSE06": 2.75, "DD-PBE0": 2.14}, "r²SCAN_lowest_sites": {"cell 1": {"from_its_crystal_eV": 5.33, "charge_correction_in_that_eV": 1.56, "film's_bonds_changed": "none", "neighbours_Å": "O 2.12, O 2.16, O 2.20, O 2.23, O 2.62, O 2.69", "guest's_Bader_charge_e": 1.16, "cell's_moment_μB": 1.0, "guest's_Hirshfeld_moment_μB": 0.52, "lowest_empty_level": {"over_the_film's_valence_edge_eV": -0.95, "share_on_the_guest": 0.53}, "atoms_within_3.6_Å_of_the_guest_xyz": "O 1.77 -0.64 0.98; O 1.14 -0.47 -1.77; O -1.82 0.80 -0.94; O -1.23 1.18 1.44; O 1.54 1.91 0.91; O -0.91 -2.53 0.22; H 1.83 0.14 -2.07; Si -2.59 1.04 0.53; O -1.18 -1.35 -2.38; Si 2.38 0.76 1.67; H -1.25 1.36 2.41; H -1.22 -2.74 -0.66; Si -2.14 -0.04 -2.36; Si 0.37 -1.49 -2.85; O -3.21 -0.39 0.86; Si 2.74 -1.95 0.54"}, "cell 2": {"from_its_crystal_eV": 5.29, "charge_correction_in_that_eV": 1.53, "film's_bonds_changed": "none", "neighbours_Å": "O 2.21, O 2.26, O 2.31, O 2.38, O 2.44", "guest's_Bader_charge_e": 1.1, "cell's_moment_μB": 1.0, "guest's_Hirshfeld_moment_μB": 0.46, "lowest_empty_level": {"over_the_film's_valence_edge_eV": -1.46, "share_on_the_guest": 0.46}, "atoms_within_3.6_Å_of_the_guest_xyz": "O 0.30 1.43 -1.66; O -1.17 -1.05 1.62; O 0.31 1.98 1.15; O -2.30 -0.35 -0.51; O 1.93 -1.36 -0.62; H -0.35 1.37 -2.38; O 0.40 -1.31 -2.57; Si -2.66 -1.15 0.87; O 2.43 1.77 -0.40; H 2.75 -1.48 -0.12; Si 1.95 1.64 -1.93; Si 1.98 -1.20 -2.27; Si -1.15 2.76 1.42; Si 1.82 2.65 0.83; O -2.19 1.70 2.08; Si -2.91 0.16 -1.97"}, "cell 3": {"from_its_crystal_eV": 5.26, "charge_correction_in_that_eV": 1.45, "film's_bonds_changed": "none", "neighbours_Å": "O 2.19, O 2.21, O 2.39, O 2.63", "guest's_Bader_charge_e": 1.02, "cell's_moment_μB": 1.0, "guest's_Hirshfeld_moment_μB": 0.35, "lowest_empty_level": {"over_the_film's_valence_edge_eV": -1.62, "share_on_the_guest": 0.41}, "atoms_within_3.6_Å_of_the_guest_xyz": "O 0.95 -1.83 -0.74; O -0.57 2.11 -0.29; O 1.80 0.29 1.55; O -1.51 -0.91 1.95; H 0.96 -2.65 -0.21; O 2.08 -0.02 -2.10; H 1.73 0.94 2.26; Si 2.48 -1.36 -1.27; Si -1.55 2.32 -1.65; O -2.06 -2.59 -0.14; Si 0.31 3.29 0.54; Si -1.83 -2.47 1.45; O -2.81 1.36 -1.37; Si 2.89 -0.96 1.60; O 3.36 -1.12 0.05; O -0.86 1.75 -2.98; O 0.41 2.86 2.09"}}}}, "doubts": ["Some of these results are doubtful; see the notes after them."], "notes_on_the_results": {"doubts": ["At charge 0 in cell 3, the film ends 0.05 eV lower in r²SCAN once the guest is taken out again, and that gain isn't counted.", "At charge +2 in cell 3, the program questions the state or energy in HSE06 (gap_may_close).", "At charge +2 in cell 3, the charge may only just stay at the guest, as it didn't in the search's first look, which can have been at another site.", "At charge +2, the cells' sites rank quite differently in HSE06 and DD-PBE0 than in r²SCAN, so the mean there is probably too high, and its levels unsure."]}, "run_times": ["the guest's starting places, by geometry alone, 3 runs: 9 s each on 4 vCPUs (AMD EPYC 9755).", "relaxations with a learned potential, and not DFT, 24 runs (118 atoms): 4 to 32 s each on one shared H100.", "relaxations at each charge, in r²SCAN at the searches' cutoff, in our DFT code, 3 runs (118 atoms): 73 to 91 s each on one H100.", "single points in r²SCAN, then r²SCAN+rVV10, then PBEsol, with the search for lower states, in our DFT code, 15 runs (117 to 118 atoms): 43 to 352 s each on 8 vCPUs (AMD EPYC, AMD EPYC 9755, Intel Xeon).", "single points in HSE06, then DD-PBE0, with the search for lower states, in our DFT code, 3 runs (117 atoms): 13 to 15 s each on one H200.", "single points in HSE06, then DD-PBE0, with the search for lower states, in our DFT code, 12 runs (118 atoms): 15 to 37 s each on one H100.", "relaxations of the film with the guest taken out, in r²SCAN at the searches' cutoff, in our DFT code, 3 runs (117 atoms): 387 to 434 s each on 4 vCPUs (AMD EPYC 9755).", "single points in r²SCAN, with the search for lower states, in our DFT code, 2 runs (117 atoms): 114 to 216 s each on 8 vCPUs (AMD EPYC 9755).", "relaxations at each charge, in r²SCAN at the searches' cutoff, in our DFT code (118 atoms): 688 s on 4 vCPUs (AMD EPYC 9755).", "the free atom in r²SCAN, in our DFT code (1 atoms): 19 s on 8 vCPUs (AMD EPYC).", "the free atom in r²SCAN+rVV10, in our DFT code (1 atoms): 20 s on 8 vCPUs (AMD EPYC).", "the free atom in PBEsol, in our DFT code (1 atoms): 10 s on 8 vCPUs (AMD EPYC).", "the free atom in HSE06, in our DFT code (1 atoms): 25 s on 8 vCPUs (AMD EPYC).", "the free atom in DD-PBE0, in our DFT code (1 atoms): 43 s on 8 vCPUs (AMD EPYC).", "the guest's own crystal, relaxed in r²SCAN, in our DFT code (1 atoms): 9 s on 8 vCPUs (AMD EPYC).", "the guest's own crystal, relaxed in r²SCAN+rVV10, in our DFT code (1 atoms): 10 s on 8 vCPUs (AMD EPYC).", "the guest's own crystal, relaxed in PBEsol, in our DFT code (1 atoms): 7 s on 8 vCPUs (AMD EPYC)."]}